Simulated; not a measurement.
{"formula": "K2Na2HgP2", "space_group": "R-3m", "property": "refractive index and optical absorption", "method": {"name": "r²SCAN+rVV10 by independent particles, moved to HSE06's gap, without excitons, local fields, phonons or spin–orbit coupling", "program": "dft", "known_error": "In our tests on 54 crystals with direct gaps over 1.2 eV, it missed the refractive index measured below the gap by 3% on average, while Abbe numbers were about a quarter too high, and absorption near the edge was often only half the measured."}, "notes": ["If p, d or f levels of Hg form a band edge, spin–orbit coupling mixes them, which can brighten a weak or forbidden transition, though not one that parity forbids, and can shrink the spread between polarisations.", "The onsets share the error of HSE06's gap. In our tests on 150 semiconductors to which it gave 1 to 4 eV, HSE06 missed the measured gap by 0.3 eV on average, and was up to about 1 eV too narrow in ionic ones.", "The remaining notes are on the crystal's structure and ground state.", "The gap in r²SCAN+rVV10 is typically 20 to 30% too narrow, by our tests."], "caution": "Some of these results are doubtful; see the notes after them.", "structure": {"cell": {"a": 5.176, "c": 27.637}, "sites": [["K", "6c", 0, 0, 0.2051], ["Na", "6c", 0, 0, 0.3926], ["Hg", "3a", 0, 0, 0], ["P", "6c", 0, 0, 0.086]], "relaxed_in": "r²SCAN+rVV10", "starting_structure": "a calculated one, made by putting other elements into a structure from the Materials Project or the Crystallography Open Database and relaxing it with the learned potential PET-OMat"}, "values": {"refractive_index_at_long_wavelengths": 2.33, "electronic_permittivity": 5.43, "refractive_index_at_589_nm": 2.72, "refractive_index_at_589_nm_by_polarisation": {"across c": 2.31, "along c": 3.4}, "birefringence_at_long_wavelengths": 0.682, "birefringence_at_589_nm": 1.095, "abbe_number": null, "onset_of_direct_absorption_at_1_per_μm_eV": 2.1, "onset_above_band_gap_eV": 0.41, "onset_of_direct_absorption_at_10_per_μm_eV": 2.64, "direct_absorption_at_589_nm_per_μm": 1.0, "efficiency_of_an_ideal_solar_cell_0.5_μm_thick_by_direct_absorption_percent": 18.9}, "ground_state": {"method": "r²SCAN+rVV10", "program": "dft", "energy_above_hull_meV_per_atom": 26, "magnetic_order": "none"}, "notes_on_the_results": {"notes": ["Every transition is moved up by 0.38 eV, which makes the least direct gap 1.68 eV, as in HSE06. That is also its band gap.", "The transition across r²SCAN+rVV10's least direct gap, at Γ, is forbidden or nearly so: its Kane energy 2|p|²/m is under 0.01 eV. The first transition at that point whose mean Kane energy is 1 eV or more lies 0.77 eV higher.", "Direct absorption that is under 1 per μm, but can still matter in a thick piece, begins at the least direct gap of 1.68 eV.", "Some polarisation reaches 1 per μm at 1.86 eV, and at 2.49 eV all of them do, a spread of 0.63 eV. By axis, it is first reached at 1.86 eV across c and 2.49 eV along c.", "Up to 9 eV, the mean ε₂, smoothed by 0.1 eV, has peaks of 7.2 at 2.9 eV, 7.2 at 4.2 eV, 9.5 at 5.1 eV and 6.0 at 5.8 eV.", "Light of 589 nm lies above the direct gap, so the index there is the real part of a complex one, which we haven't tested and which can change fast with the wavelength. The mean index rises by 0.6114 from 656 to 486 nm, for an Abbe number of 2.8, which doesn't count, since the crystal absorbs at or near those wavelengths.", "Sunlight (AM1.5G) offers 23.0 mA/cm² above the band gap of 1.68 eV, of which a film 500 nm thick on a mirror, with no reflection at its front, absorbs 15.0. With only the radiative loss of a perfect absorber with that gap, a film's efficiency would be 18.9%."]}, "run_times": {"this_property": ["HSE06 single point with band energies (7 atoms, 81 k-points, bands at 3 k-points): 22 s on 16 vCPUs (Intel Xeon).", "r²SCAN+rVV10 single point with independent-particle optics (7 atoms, 100 k-points, 71 bands, k·p interpolation between the k-points): 49 s on 4 vCPUs (Intel Xeon).", "r²SCAN+rVV10 single point with independent-particle optics (7 atoms, 100 k-points, 1 k-point for the optics, 12 empty bands): 29 s on 4 vCPUs (Intel Xeon).", "Together these used 11 vCPU-minutes."]}}